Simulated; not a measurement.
{"material": "amorphous Sn₆₂In₂₄Ga₈Si₆ oxide", "family": "amorphous oxide semiconductors", "design": {"base": "Sn", "second": "Ga", "second_percent": 8, "third": "Si", "third_percent": 6, "fourth": "In", "fourth_percent": 24}, "nominal_atomic_percent": {"Ga": 2.82, "In": 8.45, "O": 64.79, "Si": 2.11, "Sn": 21.83}, "method": "One cell of this glass, which learned potentials quenched from the melt and DFT then relaxed. One cell's values scatter about the glass's. Springs kept the hot anions from pairing. So fast a quench leaves more disorder than a real glass has, and the composition may really crystallise or unmix. VASP then calculated the cells in r²SCAN+rVV10 at one k-point, without spin. A cell counts as relaxed if no force is over 0.15 eV/Å. A learned potential proposes how the ions follow a strain or a field, and directions in which it slides are pinned. That can leave one cell's modulus a fifth too high. The moduli are Voigt's averages, an upper bound. Neighbours are counted within 1.32 times the cation's usual distance to its three nearest anions, and their means are over the cations. The mean bond length averages each kind of bond's median. The formation energy is from the elements' crystals and molecules, whose runs had their own cutoff and k-meshes, with no correction. The electrons' responses are plain r²SCAN's. The spectrum is of independent electrons on a finer mesh, with the empty bands raised by HSE06's shift. Tauc's line is fitted where α is 30,000 to 200,000 per cm, and no gap is given where it ends well below the cells' lowest transitions. The index is at 633 nm, from ε∞ in a finite field, with that spectrum's dispersion.", "check_against_measurements": {"summary": "Against measurements on dense films and bulk glasses of oxides and oxynitrides, this method's mean error, and its root-mean-square error in a change, were: density 1% low and 5% (45 cases); Young's modulus 18% low and 21% (29 cases); index 1% high and 3% (34 cases); dielectric constant κ 3% low and 37% (76 cases); Tauc gap 13% low and 23% (31 cases, and 1 with no value). Over amorphous materials of all sorts, they were 1% high and 2% for 50 bond lengths, and 1% high and 13% for 53 coordination numbers. No formation energy or thermal conductivity was compared.", "properties": {"density": {"bar": "met", "least_change_taken_as_resolved": "12%"}, "Young's modulus": {"bar": "missed, with an error in a change of 21% (23% among films), against a bar of 11% and 64% for predicting no change", "least_change_taken_as_resolved": "26%"}, "refractive index": {"bar": "missed, with an error in a change of 4.1% among films, against a bar of 3.5% and 19% for predicting no change", "least_change_taken_as_resolved": "7%"}, "dielectric constant κ": {"bar": "missed, with an error in a change of 37% (45% among films), against a bar of 15% and 90% for predicting no change", "least_change_taken_as_resolved": "57%"}, "mean bond length": {"bar": "missed, with an error in a change of 2.7% among films, against a bar of 2% and 22% for predicting no change", "least_change_taken_as_resolved": "4%"}, "mean coordination number": {"bar": "missed, with an error in a change of 13% (15% among films), against a bar of 10% and 69% for predicting no change", "least_change_taken_as_resolved": "17%"}}}, "atoms_in_the_cell": {"Ga": 3, "In": 9, "O": 66, "Si": 2, "Sn": 22}, "density_g_per_cm3": 6.482, "youngs_modulus_gpa": 118.703, "mean_coordination": 5.611, "mean_bond_length_angstrom": 2.056, "formation_energy_ev_per_atom": -1.844, "bulk_modulus_gpa": 117.43, "shear_modulus_gpa": 44.574, "failures": [], "structure_from_the_learned_potential": {"cubic_cell_side_angstrom": 10.851, "positions_angstrom": {"Ga": [[10.747, 10.262, 4.731], [9.9, 0.803, 9.896], [9.32, 4.896, 8.952]], "In": [[1.565, 0.857, 1.659], [5.324, 9.719, 2.165], [1.697, 9.546, 7.522], [7.166, 2.67, 8.091], [1.424, 7.695, 3.372], [7.258, 7.619, 7.54], [4.338, 6.072, 2.035], [10.681, 2.754, 6.744], [10.396, 6.025, 0.638]], "O": [[3.4, 9.098, 6.332], [2.756, 4.446, 10.062], [0.01, 0.583, 3.094], [9.185, 3.729, 2.401], [1.532, 9.57, 4.3], [3.332, 7.323, 9.93], [0.752, 5.368, 2.327], [3.181, 5.933, 7.36], [8.79, 4.916, 10.74], [8.373, 9.286, 8.333], [5.206, 3.144, 4.227], [8.276, 5.475, 4.847], [9.921, 0.978, 5.489], [5.512, 10.413, 0.168], [4.165, 1.958, 0.582], [10.321, 3.461, 4.728], [3.438, 4.191, 2.1], [4.228, 0.683, 8.493], [2.249, 9.7, 9.514], [8.016, 9.269, 1.085], [2.906, 6.624, 4.552], [0.096, 6.648, 4.646], [3.002, 10.112, 1.162], [5.837, 8.752, 8.861], [7.228, 0.993, 7.027], [5.187, 5.442, 0.181], [4.207, 9.126, 3.833], [9.082, 3.467, 7.866], [5.976, 6.095, 8.328], [4.549, 0.943, 5.806], [10.086, 2.541, 10.501], [6.957, 8.465, 3.327], [8.618, 7.916, 5.801], [1.904, 1.306, 10.429], [3.063, 1.149, 3.214], [3.463, 3.611, 6.273], [8.625, 1.202, 1.926], [10.283, 0.791, 8.106], [6.25, 5.799, 2.854], [5.256, 5.868, 5.493], [10.744, 10.68, 0.35], [0.742, 7.201, 10.344], [8.062, 0.654, 9.967], [6.444, 3.787, 6.485], [6.304, 8.403, 5.788], [1.514, 2.717, 8.051], [1.089, 7.503, 7.695], [6.991, 3.19, 10.004], [0.286, 4.887, 9.525], [9.167, 6.591, 2.23], [7.344, 7.365, 10.506], [2.699, 7.288, 1.8], [0.399, 8.649, 1.782], [5.793, 0.63, 3.2], [9.044, 6.434, 7.958], [1.212, 2.97, 1.549], [0.496, 5.062, 6.726], [7.687, 2.543, 4.481], [1.892, 3.895, 4.109], [9.369, 9.307, 3.791], [4.809, 3.263, 8.566], [5.367, 7.825, 1.234], [10.606, 9.39, 6.455], [2.009, 0.572, 6.346], [6.258, 3.191, 1.512], [7.686, 10.39, 5.19]], "Si": [[7.751, 8.809, 4.71], [1.845, 4.098, 2.526]], "Sn": [[3.673, 0.204, 10.278], [7.336, 7.236, 1.716], [3.27, 1.9, 7.304], [9.644, 10.068, 1.896], [8.252, 2.969, 0.737], [1.948, 6.107, 9.012], [4.893, 4.809, 7.225], [9.422, 2.042, 3.623], [6.612, 4.525, 4.51], [5.343, 7.149, 9.984], [3.191, 10.627, 4.817], [1.221, 3.124, 10.095], [4.721, 2.265, 2.545], [2.178, 5.077, 5.672], [9.825, 5.206, 3.689], [1.963, 8.521, 0.339], [4.473, 7.751, 5.335], [7.214, 9.697, 10.055], [10.346, 7.068, 6.558], [5.057, 3.551, 10.572], [6.387, 1.195, 5.115], [8.92, 10.673, 6.995]]}}, "structure_relaxed_by_dft": {"cubic_cell_side_angstrom": 10.836, "positions_angstrom": {"Ga": [[10.733, 10.244, 4.718], [9.899, 0.803, 9.87], [9.306, 4.882, 8.943]], "In": [[1.57, 0.855, 1.661], [5.301, 9.712, 2.161], [1.688, 9.548, 7.523], [7.16, 2.641, 8.104], [1.417, 7.685, 3.366], [7.25, 7.602, 7.531], [4.336, 6.078, 2.057], [10.673, 2.744, 6.738], [10.373, 6.044, 0.637]], "O": [[3.382, 9.084, 6.33], [2.77, 4.432, 10.06], [0.009, 0.588, 3.08], [9.171, 3.724, 2.394], [1.538, 9.57, 4.268], [3.329, 7.315, 9.917], [0.749, 5.366, 2.318], [3.18, 5.923, 7.351], [8.779, 4.91, 10.736], [8.38, 9.268, 8.333], [5.19, 3.142, 4.236], [8.271, 5.471, 4.85], [9.903, 0.975, 5.473], [5.518, 10.413, 0.162], [4.161, 1.949, 0.583], [10.311, 3.457, 4.725], [3.439, 4.189, 2.101], [4.215, 0.662, 8.469], [2.25, 9.69, 9.509], [8.027, 9.247, 1.047], [2.901, 6.619, 4.545], [0.1, 6.641, 4.644], [3.013, 10.094, 1.17], [5.833, 8.746, 8.848], [7.219, 0.977, 7.024], [5.174, 5.444, 0.196], [4.206, 9.112, 3.836], [9.072, 3.441, 7.863], [5.951, 6.083, 8.313], [4.543, 0.942, 5.81], [10.068, 2.54, 10.491], [6.95, 8.453, 3.308], [8.613, 7.913, 5.795], [1.908, 1.303, 10.413], [3.059, 1.152, 3.213], [3.446, 3.605, 6.259], [8.601, 1.193, 1.919], [10.293, 0.775, 8.079], [6.256, 5.778, 2.845], [5.245, 5.853, 5.483], [10.736, 10.657, 0.34], [0.733, 7.206, 10.317], [8.044, 0.681, 9.918], [6.439, 3.756, 6.482], [6.296, 8.383, 5.778], [1.513, 2.711, 8.052], [1.094, 7.494, 7.684], [6.954, 3.215, 9.998], [0.299, 4.884, 9.509], [9.154, 6.587, 2.24], [7.341, 7.325, 10.488], [2.693, 7.279, 1.796], [0.388, 8.629, 1.772], [5.778, 0.628, 3.204], [9.032, 6.424, 7.951], [1.214, 2.968, 1.539], [0.484, 5.051, 6.715], [7.676, 2.536, 4.459], [1.882, 3.891, 4.104], [9.351, 9.289, 3.779], [4.774, 3.244, 8.553], [5.357, 7.824, 1.228], [10.598, 9.369, 6.445], [1.994, 0.587, 6.327], [6.248, 3.188, 1.524], [7.668, 10.377, 5.172]], "Si": [[7.746, 8.796, 4.692], [1.844, 4.099, 2.52]], "Sn": [[3.675, 0.206, 10.266], [7.327, 7.219, 1.707], [3.266, 1.903, 7.3], [9.631, 10.054, 1.885], [8.225, 2.967, 0.736], [1.952, 6.102, 9.0], [4.886, 4.787, 7.21], [9.414, 2.041, 3.613], [6.606, 4.517, 4.51], [5.339, 7.14, 9.972], [3.188, 10.621, 4.812], [1.22, 3.124, 10.097], [4.716, 2.268, 2.549], [2.168, 5.075, 5.665], [9.817, 5.197, 3.685], [1.963, 8.51, 0.34], [4.464, 7.742, 5.34], [7.21, 9.699, 10.03], [10.334, 7.058, 6.552], [5.01, 3.564, 10.559], [6.38, 1.194, 5.117], [8.912, 10.649, 6.979]]}}, "run_times": ["melt and quench on the learned potential PET-MAD-S 1.6 (with VASP's single points, to correct its pressure), 6 runs (97 to 102 atoms): 2,870 to 7,630 s each on 16 vCPUs (AMD EPYC, Intel Xeon).", "r²SCAN+rVV10 relaxation in VASP, 6 runs (97 to 102 atoms): 1,390 to 7,552 s each on 16 vCPUs (AMD EPYC, Intel Xeon).", "r²SCAN response to a field in VASP, 4 runs (100 to 102 atoms): 2,889 to 3,110 s each on 16 vCPUs (AMD EPYC, Intel Xeon).", "r²SCAN+rVV10 force constants in VASP, 4 runs (100 to 102 atoms): 1,252 to 2,327 s each on 16 vCPUs (AMD EPYC, Intel Xeon).", "r²SCAN+rVV10 elastic constants in VASP, 6 runs (97 to 102 atoms): 2,745 to 6,353 s each on 16 vCPUs (AMD EPYC).", "HSE06 levels in VASP, 4 runs (100 to 102 atoms): 310 to 370 s each on 16 vCPUs (AMD EPYC, Intel Xeon).", "r²SCAN optical spectrum in VASP, 4 runs (100 to 102 atoms): 1,636 to 2,372 s each on 16 vCPUs (AMD EPYC, Intel Xeon)."]}